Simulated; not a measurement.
{"formula": "Ga7BN8", "space_group": "Cm", "property": "point defect", "of": {"defect": "interstitial Ga"}, "method": {"name": "r²SCAN supercell at one k-point, searched from several starting structures in PBEsol, relaxed in VASP, given its energies by single points in our DFT code, corrected for its size, and set against HSE06's band edges, with VASP's changes of energy in a larger supercell of 128 atoms", "program": "VASP 6.6.1 for the supercells' structures, with our DFT code for their energies, our DFT code for the band edges and the permittivity, and pydefect 0.10.1 for the correction", "known_error": "This sort of defect wasn't checked systematically, but donors' levels deeper than 0.1 eV were 0.4 eV from measured ones on average, and anion vacancies' 0.6 eV; formation energies were 0.5 eV off for Schottky and Frenkel pairs, nearly all in halides, and a like calculation of neutral oxygen vacancies was 0.8 eV off; those tests had no larger supercell. All those tests but the oxygen vacancies' had VASP's energies for the supercells, and not our DFT code's. The cells weren't relaxed again in our DFT code, which would usually change the energies only slightly. A capture's relaxation and emission peak are more sensitive to that."}, "notes": ["Charges from +3 to +1 were calculated, in a supercell of 64 atoms whose images lie 9.6 Å apart. There, at one mean-value k-point, away from Γ, VASP relaxed 50 defect structures with PBEsol, and then, with r²SCAN, the best at each charge that the defect held. A relaxation stops, often at its first step in the second functional, once it is predicted to gain under 4 meV more in the first or 8 meV in the second, and that gain is counted. One that runs out of steps may have up to 50 meV left. The size correction (after Kumagai and Oba) uses a static permittivity of 10.2 to 10.7 by axis.", "The remaining notes are on the crystal's structure and ground state.", "The gap in r²SCAN is typically 20 to 30% too narrow, by our tests."], "caution": "Some of these results are doubtful; see the notes after them.", "values": {"host_band_gap_eV": 3.4, "stable_charges": [3, 2, 1, 0], "further_charges_may_be_stable": true, "transition_levels": [{"charges": "+3/+2", "above_valence_band_eV": 2.6, "below_conduction_band_eV": 0.79}, {"charges": "+2/+1", "above_valence_band_eV": 3.12, "below_conduction_band_eV": 0.27}, {"charges": "+1/0", "above_valence_band_eV": 3.37, "below_conduction_band_eV": 0.03, "kind": "shallow donor"}], "formation_energy_with_fermi_level_at_valence_band_top_eV": {"+3": -2.46, "+2": 0.14, "+1": 3.26, "0": 6.63}, "formation_energy_with_fermi_level_in_mid_gap_eV": 2.63, "growth_for_these_energies": {"favours_the_defect": "most", "chemical_potentials_from_elements_at_0_K_eV": {"Ga": 0.0}, "in_equilibrium_with": ["the phases into which the crystal would decompose, in its place", "elemental Ga"]}, "opposite_growth": {"chemical_potentials_from_elements_at_0_K_eV": {"Ga": -0.28}, "in_equilibrium_with": ["the phases into which the crystal would decompose, in its place", "N₂ gas at 1000 K and 1 bar", "solid BN from the Materials Project"], "adds_to_formation_energy_eV": 0.28}, "unpaired_electrons": {"+3": 0, "+2": 1, "+1": 0}, "capture_of_a_carrier": {"charge_before": 2, "captures": "hole", "zero_phonon_line_eV": 2.6, "relaxation_energy_eV": null, "mean_phonon_energy_meV": null, "huang_rhys_factor": null, "classical_barrier_to_nonradiative_capture_eV": null, "emission_peak_if_radiative_eV": null, "emission_width_at_300_K_eV": null}}, "structure": {"cell": {"a": 10.127, "b": 6.215, "c": 7.377, "beta": 133.1}, "sites": [["Ga", "2a", 0, 0, 0], ["Ga", "2a", 0.0972, 0, 0.6761], ["Ga", "2a", 0.5184, 0, 0.0025], ["Ga", "4b", 0.2661, 0.2506, 0.5136], ["Ga", "4b", 0.3446, 0.2446, 0.1737], ["B", "2a", 0.5934, 0, 0.6744], ["N", "2a", 0.3287, 0, 0.0038], ["N", "2a", 0.4301, 0, 0.6711], ["N", "2a", 0.792, 0, 0.9683], ["N", "2a", 0.9101, 0, 0.6752], ["N", "4b", 0.0777, 0.2775, 0.5267], ["N", "4b", 0.1548, 0.2452, 0.1754]], "relaxed_in": "r²SCAN", "starting_structure": "an ordered model of a disordered alloy, made by putting other elements into a structure from the Materials Project or the Crystallography Open Database and relaxing it with the learned potential PET-OMat"}, "ground_state": {"method": "r²SCAN", "program": "our DFT code", "energy_above_hull_meV_per_atom": 136, "magnetic_order": "none"}, "notes_on_the_results": {"notes": ["Aligned by the mean electrostatic potential, HSE06's valence-band top lies 0.57 eV below r²SCAN's, and its conduction-band bottom 0.30 eV above r²SCAN's, whose gap is 2.53 eV with the supercell's settings. Unless it is said below, a deep level stays put while those edges move, so its depth changes by that edge's shift.", "The formation energies and levels are from single points in our DFT code with r²SCAN, at the same k-point, on the structures that VASP relaxed: the perfect cell's and the defect's at charges of +3, +2 and +1. The elements' energies are our DFT code's too, as the chemical potentials are. The structures, the spins, the orbitals that decide which states count, the band masses, the changes in the larger supercell and the relaxation that follows a capture are VASP's. So are r²SCAN's own gap and band edges above.", "With r²SCAN, VASP also relaxed the states that are stable or nearly so in a larger supercell, of 128 atoms whose images lie 11.9 Å apart, and corrected them likewise. That changed their energies by +0.04 eV at +3, +0.01 eV at +2 and +0.01 eV at +1. The results include those changes, while the structures, the relaxation that follows a capture and any other state's energy are the first cell's. Counting from the valence-band top, the first cell alone gave (+3/+2) at 2.63 eV; (+2/+1) at 3.12 eV; (+1/0) shallow, about 0.029 eV from the conduction-band bottom by a hydrogen-like model.", "The level (+1/0) is shallow: no supercell had that charge, and a hydrogen-like model with a calculated band mass of 0.23 free-electron masses binds it by roughly 0.029 eV.", "At a charge of +3, it has 4 N at 1.91 to 2.09 Å, and one B atom has moved 2.6 Å away from it. At a charge of +2, with one unpaired electron and 40% of the atoms' spin on one B, it has 4 N at 1.93 to 2.01 Å, and one B atom has moved 2.7 Å away from it. At a charge of +1, it has 2 N at 1.88 Å, 1 Ga at 2.19 Å and 1 B at 2.20 Å, and one B atom has moved 1.0 Å away from it.", "These energies put the crystal 136 meV per atom above its competing phases of other formulas, so it is taken as level with them, which narrows the chemical potentials' range or fixes them.", "At a charge of +2 the defect can capture a hole from the valence-band top, which frees 2.60 eV. The energy that the atoms then give to phonons is too sensitive to the small forces that were left on the initial structure, so it isn't given, and nor is what follows from it. Any error in HSE06's gap passes into these energies.", "No run was made at a charge of 0, so a deeper state there isn't ruled out. No run was made at a negative charge, since the search stops where PBEsol shows no level of the defect's own for more electrons, so such a state isn't ruled out. No search was made for a distortion that traps its electron on the host's atoms, and one so light is taken to stay free.", "N₂ is taken as no richer than at 1000 K and 1 bar, and all else is at 0 K. With the Fermi level less than 0.82 eV above the valence-band top its energy is below zero, so it would form until it had pushed the Fermi level back. No growth is in equilibrium with so unstable a crystal. Its own atoms' chemical potentials are on average 0.14 eV higher than those that are used, and one element's may be several times that, which would shift the formation energies, but not the levels.", "The size correction reaches 2.3 eV in the first supercell, so the energy at a charge of +3 is less sure. Each charge's spin was chosen in PBEsol, at a k-point that splits degenerate levels, so a higher one may be the true one. Only its likeliest places were calculated, so a lower one may have been missed. At a charge of +3 and +2 it has pushed one B so far that it may have taken that atom's site, and left that atom as the interstitial. The two may then cost less apart. Only the nearest neighbours are listed, so longer bonds may be left out. HSE06 often makes so wide a gap too narrow, by a few tenths of an eV or, in the widest, by over 2 eV, so levels may lie further from one edge or both than is given, and one just inside the true gap may be missed. The edges' error also passes into the formation energies of charged states, and of those with a shallow or localised carrier."]}, "run_times": {"this_property": ["Our DFT code, r²SCAN single point, 5 runs: from 9 s (16 atoms, 63 k-points) to 62 s (65 atoms, 1 k-point, charged cell) on 4 vCPUs, summing to 3.1 min.", "Our DFT code, HSE06 single point with band energies (16 atoms, 63 k-points, bands at 2 k-points): 90 s on 16 vCPUs (AMD EPYC).", "Our DFT code, r²SCAN single point with band energies (16 atoms, 108 k-points, bands at 4 k-points): 35 s on 4 vCPUs (Intel Xeon).", "Our DFT code, r²SCAN DFPT Γ-point phonons, permittivity and Born charges with their ground state (16 atoms, 100 k-points, further k-points of its own for the field's response): 64 s on 16 vCPUs (AMD EPYC).", "pydefect, finite-size charge corrections, 59 runs: 2 to 4 s each on 4 vCPUs, summing to 2.4 min.", "Its runs, timed or not, include those on the perfect crystal, and any on an element, but not those behind its hull of competing phases."]}}